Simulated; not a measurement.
{"material": "amorphous B₅₉Si₁₈N₁₂H₁₁ at 2.339 g/cm³", "family": "covalent amorphous films", "design": {"base": "B", "second": "N", "second_percent": 12, "third": "Si", "third_percent": 18, "fourth": "H", "fourth_percent": 11, "packing": 94}, "nominal_atomic_percent": {"B": 59.0, "H": 11.0, "N": 12.0, "Si": 18.0}, "method": "One cell of this glass, which learned potentials quenched from the melt and DFT then relaxed. One cell's values scatter about the glass's. Springs hindered gas molecules from forming while it was hot, and where there is Si they also hinder any O from bonding to C or H. The density is an input. So fast a quench leaves far more dangling bonds than a real film has, and the composition may really crystallise or unmix. VASP then calculated the cells in r²SCAN+rVV10 at one k-point, without spin. A cell counts as relaxed if no force is over 0.15 eV/Å. A learned potential proposes how the ions follow a strain or a field, and directions in which it slides are pinned. That can leave one cell's modulus a fifth too high. The moduli are Voigt's averages, an upper bound. Neighbours are counted within 0.4 Å of the sum of their covalent radii but not across four-membered rings, and their means are over the atoms other than hydrogen. The mean bond length averages each kind of bond's median, and leaves out bonds to hydrogen. The formation energy is from the elements' crystals and molecules, whose runs had their own cutoff and k-meshes, with no correction. The electrons' responses are plain r²SCAN's. The spectrum is of independent electrons on a finer mesh, with the empty bands raised by HSE06's shift. The index is at 633 nm, from ε∞ in a finite field, with that spectrum's dispersion. A defect's absorption can pull a cell's index below √ε∞.", "check_against_measurements": {"summary": "Against measurements on deposited films, at their measured densities, this method's mean error, and its root-mean-square error in a change, were: Young's modulus 15% high and 31% (9 cases, and 4 with no value); index 31% high and 76% (10 cases, and 7 with no value); dielectric constant κ 4% low and 23% (13 cases, and 1 with no value). Over amorphous materials of all sorts, they were 1% high and 2% for 50 bond lengths, and 1% high and 13% for 53 coordination numbers. The index did no better than predicting no change. No formation energy or thermal conductivity was compared.", "properties": {"Young's modulus": {"bar": "missed, with an error in a change of 31%, against a bar of 22% and 143% for predicting no change", "least_change_taken_as_resolved": "37%"}, "dielectric constant κ": {"bar": "missed, with an error in a change of 23%, against a bar of 15% and 40% for predicting no change", "least_change_taken_as_resolved": "27%"}, "mean bond length": {"bar": "missed, with an error in a change of 2.7% among films, against a bar of 2% and 22% for predicting no change", "least_change_taken_as_resolved": "4%"}, "mean coordination number": {"bar": "missed, with an error in a change of 13% (15% among films), against a bar of 10% and 69% for predicting no change", "least_change_taken_as_resolved": "17%"}}, "failed": {"refractive index": "an error in a change of 76%, against a bar of 3.5% and 18% for predicting no change"}}, "atoms_in_the_cell": {"B": 63, "H": 12, "N": 13, "Si": 19}, "density_g_per_cm3": 2.339, "youngs_modulus_gpa": 235.054, "mean_coordination": 4.937, "mean_bond_length_angstrom": 1.84, "formation_energy_ev_per_atom": -0.055, "pressure_gpa": -2.05, "bulk_modulus_gpa": 126.509, "shear_modulus_gpa": 98.735, "hse06_gap_between_levels_at_gamma_ev": 1.357, "failures": ["It gave no response to a field. Its ε∞ was very uneven or far too large, as a level in the gap can make it, and is left out."], "structure_from_the_learned_potential": {"cubic_cell_side_angstrom": 10.001, "positions_angstrom": {"B": [[7.362, 3.32, 2.792], [8.461, 2.857, 4.082], [3.499, 9.81, 9.02], [3.332, 1.518, 8.602], [9.025, 2.464, 2.372], [0.742, 0.434, 9.139], [2.272, 6.336, 9.905], [2.308, 0.812, 9.843], [9.139, 4.01, 5.093], [3.574, 0.348, 7.329], [9.72, 9.635, 4.037], [8.866, 9.03, 1.095], [4.107, 7.509, 5.927], [2.784, 6.883, 1.601], [8.319, 8.972, 9.449], [2.382, 5.198, 1.325], [7.2, 8.475, 0.835], [6.636, 9.408, 9.341], [0.986, 9.213, 7.798], [1.489, 3.551, 9.243], [1.665, 6.006, 2.709], [7.879, 0.527, 8.838], [9.025, 1.237, 3.748], [1.674, 7.866, 0.474], [7.434, 9.691, 2.105], [2.736, 8.814, 7.711], [5.411, 1.71, 3.869], [6.475, 4.104, 8.774], [9.99, 7.653, 1.119], [9.954, 6.39, 2.357], [2.004, 9.986, 6.483], [2.377, 1.62, 7.053], [6.432, 1.126, 9.743], [0.564, 6.748, 9.631], [8.048, 9.792, 3.682], [9.125, 7.011, 4.583], [1.557, 1.91, 8.651], [2.979, 3.016, 6.275], [4.573, 6.974, 3.482], [1.944, 9.145, 9.368], [0.711, 4.83, 1.796], [7.428, 3.534, 5.375], [1.097, 9.104, 3.229], [5.3, 6.957, 0.958], [5.018, 4.582, 7.745], [8.629, 0.839, 1.687], [3.645, 3.96, 1.17], [8.4, 9.123, 5.136], [6.029, 9.838, 0.985], [9.605, 5.816, 0.76], [6.794, 1.278, 1.521], [5.977, 2.64, 5.573], [1.695, 3.634, 0.931], [0.609, 3.079, 2.152], [1.047, 5.092, 0.013], [8.139, 4.848, 6.062], [2.562, 9.939, 4.829], [0.711, 0.925, 7.379], [7.63, 0.724, 5.113], [6.459, 7.639, 5.0], [1.31, 7.685, 2.258], [4.753, 3.345, 6.597], [9.275, 0.365, 9.987]], "H": [[4.389, 9.323, 9.565], [4.147, 4.178, 0.105], [2.243, 9.035, 3.933], [1.312, 0.1, 2.384], [0.564, 7.574, 5.993], [3.719, 9.396, 4.864], [9.674, 9.485, 5.388], [6.505, 4.143, 9.976], [5.979, 8.917, 8.494], [4.939, 9.617, 1.389], [8.53, 5.402, 0.481], [3.591, 2.718, 1.204]], "N": [[6.021, 6.937, 3.866], [6.125, 1.119, 5.157], [3.624, 6.937, 4.684], [0.469, 7.076, 5.11], [4.245, 7.0, 2.042], [6.724, 7.116, 1.277], [7.951, 7.701, 5.412], [8.796, 6.503, 3.299], [5.448, 8.278, 5.856], [6.183, 2.263, 2.613], [3.367, 7.495, 7.212], [5.076, 6.736, 9.542], [6.739, 4.606, 2.541]], "Si": [[8.647, 1.234, 7.061], [1.444, 4.271, 5.911], [5.314, 2.399, 8.478], [1.952, 6.188, 4.614], [0.246, 4.412, 7.938], [5.032, 9.932, 6.024], [4.209, 3.458, 4.637], [6.256, 6.057, 8.414], [3.379, 1.404, 3.705], [5.154, 3.855, 2.487], [8.068, 6.618, 6.952], [3.704, 6.375, 8.523], [9.544, 7.826, 8.284], [8.232, 2.166, 0.13], [7.174, 6.301, 2.706], [8.107, 3.508, 7.693], [0.51, 2.74, 4.132], [3.226, 3.718, 8.192], [2.113, 1.519, 1.741]]}}, "structure_relaxed_by_dft": {"cubic_cell_side_angstrom": 10.001, "positions_angstrom": {"B": [[7.19, 3.383, 2.909], [8.352, 2.943, 4.007], [3.509, 9.806, 9.029], [3.35, 1.516, 8.581], [9.46, 1.977, 2.428], [0.752, 0.43, 9.088], [2.269, 6.326, 9.912], [2.31, 0.819, 9.834], [8.827, 4.196, 4.919], [3.595, 0.329, 7.341], [9.768, 9.699, 4.111], [8.895, 9.035, 1.025], [4.109, 7.476, 5.952], [2.778, 6.886, 1.614], [8.322, 8.95, 9.374], [2.368, 5.212, 1.321], [7.225, 8.507, 0.826], [6.636, 9.381, 9.322], [1.007, 9.204, 7.781], [1.535, 3.581, 9.216], [1.658, 6.001, 2.724], [7.853, 0.507, 8.733], [9.091, 1.354, 4.162], [1.673, 7.87, 0.488], [7.551, 9.775, 2.084], [2.751, 8.819, 7.709], [5.431, 1.572, 3.827], [6.338, 4.135, 8.74], [9.988, 7.651, 1.121], [9.943, 6.399, 2.368], [2.022, 9.979, 6.479], [2.409, 1.602, 7.021], [6.432, 1.103, 9.676], [0.559, 6.761, 9.655], [8.132, 9.904, 3.707], [9.114, 6.984, 4.6], [1.584, 1.906, 8.613], [2.997, 2.986, 6.223], [4.567, 6.949, 3.505], [1.954, 9.143, 9.375], [0.69, 4.812, 1.822], [7.399, 3.558, 5.538], [1.156, 9.122, 3.299], [5.293, 6.996, 0.978], [4.92, 4.806, 7.634], [8.756, 0.856, 1.456], [3.602, 3.935, 1.119], [8.424, 9.133, 5.172], [6.095, 9.882, 0.981], [9.593, 5.804, 0.762], [6.885, 1.354, 1.463], [5.98, 2.625, 5.691], [1.724, 3.646, 0.93], [0.726, 3.046, 2.263], [1.027, 5.087, 0.009], [8.123, 4.938, 6.109], [2.533, 9.888, 4.832], [0.728, 0.92, 7.361], [7.667, 0.718, 5.167], [6.456, 7.624, 5.009], [1.294, 7.701, 2.28], [4.675, 3.467, 6.568], [9.266, 0.359, 9.85]], "H": [[4.41, 9.346, 9.584], [4.119, 4.197, 0.065], [2.294, 8.932, 3.962], [1.384, 0.102, 2.404], [0.544, 7.524, 6.029], [3.686, 9.348, 4.924], [9.684, 9.384, 5.471], [6.402, 4.172, 9.946], [5.929, 8.866, 8.522], [5.002, 9.695, 1.418], [8.508, 5.408, 0.479], [3.62, 2.693, 1.112]], "N": [[6.014, 6.921, 3.883], [6.137, 1.117, 5.206], [3.623, 6.894, 4.71], [0.466, 7.075, 5.115], [4.238, 6.995, 2.068], [6.719, 7.16, 1.287], [7.95, 7.702, 5.414], [8.778, 6.48, 3.311], [5.452, 8.249, 5.878], [6.152, 2.284, 2.604], [3.343, 7.498, 7.215], [5.059, 6.78, 9.567], [6.647, 4.635, 2.503]], "Si": [[8.671, 1.194, 6.971], [1.516, 4.27, 5.957], [5.314, 2.394, 8.525], [1.946, 6.175, 4.645], [0.196, 3.977, 7.841], [5.062, 9.898, 6.053], [4.215, 3.386, 4.617], [6.207, 6.116, 8.408], [3.457, 1.27, 3.686], [5.057, 3.888, 2.465], [8.041, 6.664, 7.007], [3.698, 6.409, 8.533], [9.591, 7.812, 8.261], [8.223, 2.169, 9.969], [7.156, 6.32, 2.702], [7.976, 3.492, 7.669], [0.431, 2.926, 4.27], [3.242, 3.777, 8.109], [2.154, 1.501, 1.751]]}}, "run_times": ["melt and quenches on learned NEPs in LAMMPS, and an anneal on PET-MAD-S 1.6, 6 runs (107 to 110 atoms): 5,555 to 8,600 s each on 4 vCPUs (AMD EPYC).", "r²SCAN+rVV10 relaxation in VASP, 6 runs (107 to 110 atoms): 336 to 1,274 s each on 16 vCPUs (AMD EPYC, Intel Xeon).", "r²SCAN response to a field in VASP, with no result, 2 runs: 46 to 53 s each on 16 vCPUs (AMD EPYC, Intel Xeon).", "r²SCAN+rVV10 elastic constants in VASP, 5 runs (107 to 110 atoms): 730 to 1,089 s each on 16 vCPUs (AMD EPYC, Intel Xeon).", "HSE06 levels in VASP, 4 runs (107 to 110 atoms): 49 to 170 s each on 16 vCPUs (AMD EPYC, Intel Xeon).", "r²SCAN optical spectrum in VASP, 4 runs (107 to 110 atoms): 225 to 351 s each on 16 vCPUs (AMD EPYC, Intel Xeon).", "r²SCAN+rVV10 elastic constants in VASP, with no result: 359 s on 16 vCPUs (AMD EPYC).", "r²SCAN response to a field in VASP, 2 runs (107 to 110 atoms): 476 to 1,235 s each on 16 vCPUs (AMD EPYC, Intel Xeon).", "r²SCAN+rVV10 force constants in VASP (110 atoms): 667 s on 16 vCPUs (AMD EPYC).", "r²SCAN+rVV10 force constants in VASP, with no result: 223 s on 16 vCPUs (Intel Xeon)."]}